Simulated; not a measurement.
{"formula": "CsNdMgTe3", "space_group": "Cmcm", "property": "relaxed structure and formation energy", "method": {"name": "r²SCAN+rVV10", "program": "our DFT code"}, "notes": ["A learned potential took the relaxation's first steps, and DFT finished it. No distortion of lower symmetry was looked for, except any that an order of spins or orbitals brings, so the crystal may be unstable against one.", "The values with spin–orbit coupling rest on a further run, with no atom moved. All the others leave it out. In our tests on six compounds, our DFT code and VASP differed by 0.01 eV per atom on average in the coupling's effect on the formation energy.", "The hull is built from a list of measured and predicted phases of these elements, in the same method. Most of those were relaxed by a learned potential and then loosely by DFT, which in a few left the potential's cell as it was.", "A label such as Te1 counts that element's sites, in the structure's order.", "The formation energy is relative to bcc Cs, double hcp Nd, hcp Mg and trigonal Te.", "Nd is calculated as trivalent, with its 4f electrons held in the core, so their moment and levels are left out. Its PAW file is pslibrary's, regenerated with an added f projector that was set by agreement with VASP.", "Holding 4f in the core leaves false steps in formation energy from one lanthanide to the next. The energy above the hull mostly cancels these steps. A frozen 4f shell overstates the lanthanides' contraction. In our r²SCAN tests against measured cells, insulators' volumes were typically 2% too large with Pr or Nd and 1 to 2% too small with Dy to Tm, against 0.5% too large with Y, La or Lu.", "The gap in r²SCAN+rVV10 is typically 20 to 30% too narrow, by our tests.", "With spin–orbit coupling a gap in r²SCAN+rVV10 is usually too narrow, so it needn't be nearer the real one than the gap without.", "Its values with spin–orbit coupling are our DFT code's without it, plus the changes that VASP finds in r²SCAN, since our DFT code can't add it with our PAW files that hold 4f electrons in the core."], "structure": {"cell": {"a": 4.596, "b": 16.655, "c": 12.103}, "sites": [["Cs", "4c", 0, 0.2566, 0.25], ["Nd", "4a", 0, 0, 0], ["Mg", "4c", 0, 0.5398, 0.25], ["Te", "4c", 0, 0.9397, 0.25], ["Te", "8f", 0, 0.3734, 0.5555]], "relaxed_in": "r²SCAN+rVV10", "before_relaxation": {"source": "a calculated one from the Alexandria database", "space_group": "Cmcm", "cell": {"a": 4.635, "b": 17.308, "c": 12.196}, "sites": [["Cs", "4c", 0, 0.2536, 0.25], ["Nd", "4a", 0, 0, 0], ["Mg", "4c", 0, 0.5348, 0.25], ["Te", "4c", 0, 0.9377, 0.25], ["Te", "8f", 0, 0.3787, 0.5576]]}}, "values": {"formation_energy_eV_per_atom": -1.474, "energy_above_hull_meV_per_atom": 0, "band_gap_eV": 1.89, "gap_is_direct": false, "least_direct_gap_eV": 2.03, "density_g_per_cm3": 4.91, "volume_Å3_per_atom": 38.6, "magnetic_order_without_4f_moments": "none", "formation_energy_with_spin_orbit_eV_per_atom": -1.461, "band_gap_with_spin_orbit_eV": 1.66, "least_direct_gap_with_spin_orbit_eV": 1.78, "dimensions_of_bonding": 3, "is_polar": false, "nearest_neighbours_Å": {"Mg–Te": 2.76, "Nd–Te": 3.19, "Cs–Te": 3.82}, "neighbours": {"Cs": "8 Te (2 at 3.82, 4 at 3.94 and 2 at 4.18 Å)", "Nd": "6 Te at 3.19 Å [NdTe₆ octahedron]", "Mg": "4 Te (2 at 2.76 and 2 at 2.84 Å) [MgTe₄ tetrahedron, angles 108 to 117°]", "Te1": "2 Mg at 2.84 Å (108° apart), 2 Nd at 3.19 Å and 2 Cs at 3.82 Å", "Te2": "1 Mg at 2.76 Å, 2 Nd at 3.19 Å and 3 Cs (2 at 3.94 and 1 at 4.18 Å)"}, "shortest_distances_of_other_pairs_Å": {"Nd–Mg": 3.86}, "lowest_mixture_of_other_formulas": [{"formula": "Cs2Mg3Te4", "space_group": "Ibam", "share_of_atoms": 0.5, "formation_energy_eV_per_atom": -1.228, "structure_is_from": "OQMD"}, {"formula": "Nd2Te3", "space_group": "Pnma", "share_of_atoms": 0.278, "formation_energy_eV_per_atom": -1.743, "structure_is_from": "the Materials Project"}, {"formula": "CsNdTe2", "space_group": "R-3m", "share_of_atoms": 0.222, "formation_energy_eV_per_atom": -1.686, "structure_is_from": "the Materials Project"}], "energy_above_that_mixture_meV_per_atom": -1}, "notes_on_the_results": {"notes": ["Through its 6 Te, Nd shares edges with 2 Nd and 4 Mg, and corners with 2 Nd (Nd–Te–Nd 143°). Through its 4 Te, Mg shares edges with 4 Nd, and corners with 2 Mg (Mg–Te–Mg 108°). That count leaves out Cs.", "No other structure of this formula was found to lie lower.", "No moments survive from a start with parallel spins.", "The band gap is indirect, from Γ to the zone-boundary point k = (0, 1, 0). The least direct gap lies at the zone-boundary point k = (0, 1, 0). Here k is in the reciprocal axes of the conventional cell.", "In VASP's r²SCAN, the gap with spin–orbit coupling is 1.69 eV, against 1.93 eV without it. Its band edges weren't searched for again with spin–orbit coupling, so its gap with that may be too wide."], "on_the_method": {"known_error": "On compounds with a large volume per atom in our tests, it missed measured formation enthalpies by 0.06 eV per atom and volumes by 1.7% on average. Its competing phases and elements may have used any of our builds. Put on one zero, their energies agreed within 0.13 meV per atom in nine of ten, but about one magnetic run in fifty ended in another state."}}, "run_times": {"relaxation_and_ground_state": ["The learned potential PET-OMat, first guess at the structure, which DFT may not use (12 atoms): 10 s on 4 vCPUs (Intel Xeon).", "Our DFT code, r²SCAN+rVV10 single point (12 atoms, 24 k-points, spin-polarised): 26 s on 4 vCPUs (Intel Xeon).", "Our DFT code, r²SCAN+rVV10 relaxation, 2 runs (12 atoms): 16 s (96 k-points, 2 steps) and 17 s (24 k-points, 7 steps) on 16 vCPUs (Intel Xeon).", "Our DFT code, r²SCAN+rVV10 single point with band energies, 2 runs (12 atoms, 24 k-points): 6 s (bands at 48 k-points) and 9 s (bands at 25 k-points) on 16 vCPUs.", "Our DFT code, r²SCAN+rVV10 single point with band energies (12 atoms, 24 k-points, bands at 17 k-points): 38 s on 4 vCPUs (Intel Xeon)."]}}